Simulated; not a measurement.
{"formula": "Nb2RuPdSn2", "space_group": "I-42d", "property": "orbital make-up of the electronic states", "method": {"name": "r²SCAN, with Löwdin's projections of the states", "program": "our DFT code", "known_error": "In our tests on 61 crystals, our DFT code and VASP agreed within 0.05 eV on a centre and 1 point on a share nine times in ten, but another choice of orbitals often changes a share by 10 to 60% of itself, and typically moves a centre by 0.1 eV, or by 0.3 for an early metal's d and 0.7 for a metal's p."}, "notes": ["Our DFT code projects the states on free atoms' orbitals, made orthogonal by Löwdin's method, and our own script averages over energy, so counts and shares are approximate.", "A shell's centre is the mean energy of the middle 80% of its filled states, over all its element's atoms, and its marks are the means around their 10% and 90% points. Its count includes its share of the bonds, so a formally empty shell has one too.", "Energies are from the valence-band top, and states are counted down to −12 eV, or −17 for Nb 4d, Sn 5s and Sn 5p. A shell may have gaps between its marks, so its centre is a mean and needn't be a level. Weight in a distant band can pull a mark far out, and the centre too.", "The shares of the highest filled and the lowest empty state are means over any states that are degenerate with them. Those within 0.3 eV can differ, since a flatter band nearby can outweigh that state.", "The rest of the states lies in shells that aren't named, such as most elements' outer s, or in no orbital, as between the atoms. Most metals' empty p shells aren't projected on, so their neighbours' counts and shares take in part of that weight.", "These states are calculated without spin–orbit coupling, which would split Sn 5p.", "The remaining notes are on the crystal's structure and ground state.", "In an intermetallic compound, boride, carbide or silicide of a transition metal, the gap in r²SCAN can be too wide as well as too narrow."], "values": {"filled_shells": {"Nb 4d": {"electrons_per_atom": 4.1, "centre_eV": -1.85, "lower_mark_eV": -4.9, "upper_mark_eV": -0.4}, "Ru 4d": {"electrons_per_atom": 7.4, "centre_eV": -2.24, "lower_mark_eV": -3.8, "upper_mark_eV": -0.7}, "Pd 4d": {"electrons_per_atom": 9.1, "centre_eV": -4.01, "lower_mark_eV": -4.9, "upper_mark_eV": -2.6}, "Sn 5s": {"electrons_per_atom": 1.3, "centre_eV": -7.61, "lower_mark_eV": -8.6, "upper_mark_eV": -3.2}, "Sn 5p": {"electrons_per_atom": 2.9, "centre_eV": -2.56, "lower_mark_eV": -4.7, "upper_mark_eV": -0.4}}, "shares_within_0.3_eV_of_the_valence_band_top_percent": {"Nb 4d": 40, "Ru 4d": 28, "Sn 5p": 23, "Pd 4d": 2, "the rest": 6}, "shares_within_0.3_eV_of_the_conduction_band_bottom_percent": {"Nb 4d": 76, "Pd 4d": 9, "Sn 5p": 9, "Ru 4d": 4, "the rest": 2}, "shares_of_the_highest_filled_state_percent": {"Ru 4d": 42, "Nb 4d": 33, "Sn 5p": 14, "Pd 4d": 3, "Sn 5s": 1, "the rest": 7}, "shares_of_the_lowest_empty_state_percent": {"Nb 4d": 99, "the rest": 1}}, "structure": {"cell": {"a": 6.203, "c": 12.373}, "sites": [["Nb", "8d", 0.2377, 0.25, 0.125], ["Ru", "4a", 0, 0, 0], ["Pd", "4b", 0, 0, 0.5], ["Sn", "8d", 0.7477, 0.25, 0.125]], "relaxed_in": "r²SCAN", "starting_structure": "a calculated one from the Open Quantum Materials Database"}, "ground_state": {"method": "r²SCAN", "program": "our DFT code", "energy_above_hull_meV_per_atom": 2, "magnetic_order": "none"}, "run_times": {"this_property": ["Our DFT code, r²SCAN single point with density of states (12 atoms, 6×6×6 k-mesh, 10×10×10 k-mesh for the density of states): 31 s on 16 vCPUs (AMD EPYC)."]}}